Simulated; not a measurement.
{"formula": "Nd2(XeF2)5(AsF6)6", "space_group": "C2/m", "property": "band gap under pressure", "method": {"name": "r²SCAN+rVV10, from cells of slightly less and more volume with the shape and atoms relaxed, at 0 K", "program": "our DFT code", "known_error": "In our tests of r²SCAN on nine mostly stiff crystals without moments, the gap's dE/d ln V was on average 1.0 eV from the measured one and its dE/dP 7 meV per GPa, though a soft crystal's error per GPa can be many times that; none of those tests used our PAW files with 4f in the core."}, "notes": ["Its molecules, chains or layers are only weakly bound to one another, so the modulus, and any slope per GPa, is rough.", "With 4f held in the core, the band edges are those of the other electrons, and the real crystal may have a 4f level between them.", "The slopes leave out spin–orbit coupling, which can change them.", "The remaining notes are on the crystal's structure and ground state.", "Nd is calculated as trivalent, with its 4f electrons held in the core, so their moment and levels are left out. Its PAW file is pslibrary's, regenerated with an added f projector that was set by agreement with VASP.", "The gap in r²SCAN+rVV10 is usually too narrow, but the 4f levels that are left out, above all Pr's and Tb's, can really lie inside a wide gap, and make the real one narrower still.", "With spin–orbit coupling a gap in r²SCAN+rVV10 is usually too narrow, so it needn't be nearer the real one than the gap without.", "The ground state's values with spin–orbit coupling are our DFT code's without it, plus the changes that VASP finds in r²SCAN, since our DFT code can't add it with our PAW files that hold 4f electrons in the core."], "caution": "The crystal's structure or ground state is in some doubt; see the notes after the results.", "values": {"gap_slope_with_pressure_meV_per_GPa": -105, "gap_slope_with_log_volume_eV": 1.79, "least_direct_gap_slope_with_log_volume_eV": 1.77, "hydrostatic_bulk_modulus_GPa": 17.1}, "structure": {"cell": {"a": 34.478, "b": 5.804, "c": 9.942, "beta": 103.99}, "sites": [["Nd", "4i", 0.1179, 0, 0.3013], ["As", "4i", 0.3223, 0, 0.4415], ["As", "4i", 0.3679, 0, 0.9723], ["As", "4i", 0.4657, 0, 0.6741], ["Xe", "2a", 0, 0, 0], ["Xe", "4i", 0.0922, 0, 0.7049], ["Xe", "4i", 0.2247, 0, 0.1286], ["F", "4i", 0.0533, 0, 0.1377], ["F", "4i", 0.0717, 0, 0.8715], ["F", "4i", 0.1173, 0, 0.5346], ["F", "4i", 0.1771, 0, 0.2248], ["F", "4i", 0.2685, 0, 0.035], ["F", "4i", 0.2765, 0, 0.4795], ["F", "4i", 0.3246, 0, 0.8427], ["F", "4i", 0.3703, 0, 0.4199], ["F", "4i", 0.4132, 0, 0.0903], ["F", "4i", 0.4593, 0, 0.4984], ["F", "4i", 0.4662, 0, 0.8481], ["F", "8j", 0.0002, 0.282, 0.698], ["F", "8j", 0.0738, 0.2897, 0.3506], ["F", "8j", 0.1125, 0.2902, 0.126], ["F", "8j", 0.1498, 0.2831, 0.9417], ["F", "8j", 0.1619, 0.2905, 0.4221], ["F", "8j", 0.1914, 0.2831, 0.6775]], "relaxed_in": "r²SCAN+rVV10", "starting_structure": "a measured one from the Crystallography Open Database"}, "ground_state": {"method": "r²SCAN+rVV10", "program": "our DFT code", "energy_above_hull_meV_per_atom": 0, "band_gap_eV": 3.55, "band_gap_with_spin_orbit_eV": 3.41, "magnetic_order_without_4f_moments": "none"}, "notes_on_the_results": {"notes": ["With 2% less and more volume (steps of 0.02 in ln V), and the shape and atoms relaxed, the pressure changes by +0.37 and −0.32 GPa, which is a bulk modulus of 17.1 GPa. Each 1% of volume changes a by 0.24%, b by 0.31% and c by 0.41%, and the angles too.", "The r²SCAN+rVV10 gap changes by −39 meV when squeezed and by +32 meV when stretched, so dE/d ln V is 1.79 eV and dE/dP is −104.7 meV per GPa.", "The gap stays direct, so the least direct gap has nearly the same slope.", "The remaining notes are on the crystal's structure and ground state.", "The ground state's band edges weren't searched for again with spin–orbit coupling, so its gap with that may be too wide."]}, "run_times": {"this_property": ["Our DFT code, r²SCAN+rVV10 relaxation in a fixed cell, 9 runs (59 atoms, 48 k-points): from 48 s (5 steps) to 3.6 min (8 steps) on 16 vCPUs, summing to 19 min.", "Our DFT code, r²SCAN+rVV10 single point with band energies, 3 runs (59 atoms, 15 k-points, bands at 37 k-points): 32 to 47 s each on 16 vCPUs (Intel Xeon), summing to 2.0 min.", "Together these used 5.6 vCPU-hours."]}}